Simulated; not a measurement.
{"formula": "BaVSe3", "space_group": "Cmc2_1", "property": "magnetic ground state among collinear orders", "method": {"name": "r²SCAN+rVV10", "program": "dft", "known_error": "On metals of V to Ni other than oxides and halides in our tests, it told rightly whether a magnet has a net moment or is an antiferromagnet in 82 of 96, made strong magnets' net moments 14% too large on average, and gave moments to 13 of 22 that have no magnetic order. Its competing phases and elements may have used any of our builds. Put on one zero, their energies agreed within 0.13 meV per atom in nine of ten, but about one magnetic run in fifty ended in another state."}, "notes": ["The moments are spins alone, and a site's is that within a sphere whose radius is about 0.4 of its atom's shortest bond.", "A label such as Se2 counts that element's sites, in the structure's order.", "The polarisation is averaged over about 0.1 eV.", "Moments that are too large can reverse the polarisation's sign, as they do in iron.", "In our tests, without rVV10, r²SCAN made most magnetic metals' net moments too large, a few by over half. A weak moment can be several times too large, and even a large one may not be real."], "caution": "Some of these results are doubtful; see the notes after them.", "values": {"magnetic_order": "ferromagnetic", "kind_of_order_is_decided_in_this_method": false, "net_moment_μB_per_formula_unit": 1.0, "magnetisation_T": 0.093, "site_moments_μB": {"V": 1.13, "Se2": -0.07, "Se1": -0.1}, "spin_polarisation_at_fermi_level_percent": 92, "list_of_orders_from_another_structure_or_filling": [{"order": "parallel spins", "energy_meV_per_magnetic_atom": 0}, {"order": "spins opposed in none of the V–V pairs at 3.00 Å, half at 6.92 Å and 1/4 at 6.99 Å", "energy_meV_per_magnetic_atom": 16.7}, {"order": "spins opposed in none of the V–V pairs at 3.00 Å, all at 6.92 Å and half at 6.99 Å", "energy_meV_per_magnetic_atom": 24}, {"order": "spins opposed in none of the V–V pairs at 3.00 Å, none at 6.92 Å and all at 6.99 Å", "energy_meV_per_magnetic_atom": 39}, {"order": "spins opposed in all of the V–V pairs at 3.00 Å, none at 6.92 Å and all at 6.99 Å", "energy_meV_per_magnetic_atom": 41}]}, "structure": {"cell": {"a": 7.103, "b": 11.938, "c": 5.901}, "sites": [["Ba", "4a", 0, 0.1615, 0], ["V", "4a", 0, 0.4716, 0.2727], ["Se", "4a", 0, 0.3232, 0.5163], ["Se", "8b", 0.2444, 0.4181, 0.9895]], "relaxed_in": "r²SCAN+rVV10", "starting_structure": "a calculated one from the Alexandria database"}, "ground_state": {"method": "r²SCAN+rVV10", "program": "dft", "energy_above_hull_meV_per_atom": 0}, "notes_on_the_results": {"notes": ["By their coarse meshes of k-points, the list's energies can be several meV off.", "The runs in the list of orders had another structure, spin state or filling of the orbitals than the ground state, so their energies don't measure the coupling of its spins.", "The crystal's relaxation began in space group C222_1 with 10 atoms in the primitive cell, and didn't keep that symmetry.", "The magnetic order is undecided, since the lowest states are too close to rank with confidence. One of them has opposed spins and no net moment, and the values are for another.", "This is the lowest state found from 11 collinear starts. The list's distances and energies, per V, are from rougher runs with fewer k-points, on the structure to which parallel spins first relaxed. With the two compared states relaxed and with the full k-points, the best other state of short period (spins opposed in none of the pairs at 3.00 Å, all at 6.92 Å and half at 6.99 Å) lies 5.3 meV per V higher. An order that turns over less often, as with two layers up and two down, or unevenly, as with one spin in four, lies closer to parallel spins, at +3.0 meV per V with the full k-points, but isn't counted as the best other state. The list leaves out further states, from +47 up.", "Parallel spins gain 47 meV per V by a distortion that changes the crystal's symmetry, to which an opposed order led, and the comparison allows for that.", "The minority spin has a gap of 0.25 eV, with the Fermi level within 0.05 eV of its lower edge.", "The ground state's bands, in r²SCAN+rVV10, touch or overlap only slightly, and that functional can close a real gap."]}}